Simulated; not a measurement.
{"formula": "Tl2YAcSe4", "space_group": "P2/m", "property": "refractive index and optical absorption", "method": {"name": "r²SCAN+rVV10 by independent particles, moved to HSE06's gap, without excitons, local fields, phonons or spin–orbit coupling", "program": "dft", "known_error": "In our tests on 54 crystals with direct gaps over 1.2 eV, it missed the refractive index measured below the gap by 3% on average, while Abbe numbers were about a quarter too high, and absorption near the edge was often only half the measured."}, "notes": ["If p, d or f levels of Tl form a band edge, spin–orbit coupling mixes them, which can brighten a weak or forbidden transition, though not one that parity forbids, and can shrink the spread between polarisations.", "The onsets share the error of HSE06's gap. In our tests on 150 semiconductors to which it gave 1 to 4 eV, HSE06 missed the measured gap by 0.3 eV on average, and was up to about 1 eV too narrow in ionic ones.", "Coordinates of k are in the reciprocal axes of the conventional cell.", "The remaining notes are on the crystal's structure and ground state.", "The gap in r²SCAN+rVV10 is typically 20 to 30% too narrow, by our tests."], "caution": "Some of these results are doubtful; see the notes after them.", "values": {"refractive_index_at_long_wavelengths": 2.65, "electronic_permittivity": 7.04, "refractive_index_at_589_nm": 2.9, "refractive_index_at_589_nm_by_polarisation": {"along b": 2.87, "along a": 2.88, "perpendicular to the ab plane": 2.95}, "birefringence_at_long_wavelengths": 0.052, "birefringence_at_589_nm": 0.078, "abbe_number": null, "onset_of_direct_absorption_at_1_per_μm_eV": 2.74, "onset_above_band_gap_eV": 0.82, "onset_of_direct_absorption_at_10_per_μm_eV": 3.45, "direct_absorption_at_589_nm_per_μm": 0, "efficiency_of_an_ideal_solar_cell_0.5_μm_thick_by_direct_absorption_percent": 7.3}, "structure": {"cell": {"a": 7.536, "b": 4.337, "c": 8.039, "beta": 108.04}, "sites": [["Tl", "1a", 0, 0, 0], ["Tl", "1e", 0.5, 0.5, 0], ["Y", "1f", 0, 0.5, 0.5], ["Ac", "1g", 0.5, 0, 0.5], ["Se", "2m", 0.2198, 0, 0.7094], ["Se", "2n", 0.2421, 0.5, 0.2828]], "relaxed_in": "r²SCAN+rVV10", "starting_structure": "a calculated one from the Alexandria database"}, "ground_state": {"method": "r²SCAN+rVV10", "program": "dft", "energy_above_hull_meV_per_atom": 37, "magnetic_order": "none"}, "notes_on_the_results": {"notes": ["Every transition is moved up by 0.30 eV, which makes the least direct gap 2.11 eV, as in HSE06. The band gap in HSE06 is 1.92 eV, and without phonons nothing is absorbed between the two.", "The transition across r²SCAN+rVV10's least direct gap, at the zone-boundary point k = (0, 0, 0.5), is weak: its Kane energy 2|p|²/m is 0.19 eV, as a mean over polarisations. The first transition at that point whose mean Kane energy is 1 eV or more lies 1.35 eV higher.", "Direct absorption that is under 1 per μm, but can still matter in a thick piece, begins at the least direct gap of 2.11 eV.", "Some polarisation reaches 1 per μm at 2.58 eV, and at 2.98 eV all of them do, a spread of 0.40 eV. The first polarisation lies at 8° from c and the last at 9° from a, 89° apart.", "Up to 9 eV, the mean ε₂, smoothed by 0.1 eV, has peaks of 14 at 4.2 eV and 3.4 at 8.3 eV.", "The mean index rises by 0.2282 from 656 to 486 nm, for an Abbe number of 8.3, which doesn't count, since the crystal absorbs at or near those wavelengths.", "Sunlight (AM1.5G) offers 16.5 mA/cm² above the band gap of 1.92 eV, of which a film 500 nm thick on a mirror, with no reflection at its front, absorbs 5.0 by direct transitions. With only the radiative loss of a perfect absorber with that gap, a film's efficiency would be 7.3%.", "Spin–orbit coupling, which is left out, narrows the least direct gap by 0.09 eV, and may move the onsets by as much. The absorption at 589 nm could then be much stronger."]}, "run_times": {"this_property": ["HSE06 single point with band energies (8 atoms, 48 k-points, bands at 4 k-points): 40 s on 16 vCPUs (Intel Xeon).", "r²SCAN+rVV10 single point with independent-particle optics, 2 runs (8 atoms, 72 k-points): 43 s (1 k-point for the optics, 33 empty bands) and 11 min (61 empty bands, k·p interpolation between the k-points) on 4 vCPUs (Intel Xeon).", "Together these used 56 vCPU-minutes."]}}